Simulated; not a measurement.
{"formula": "Na3Ce2Cl8", "space_group": "C2/m", "property": "band gap", "method": {"name": "HSE06, without phonons or spin–orbit coupling", "program": "dft", "known_error": "We have no test on such magnets, and in our tests on 44 magnetic insulators of 3d metals HSE06 missed the measured gap by 0.7 eV on average."}, "notes": ["Coordinates of k are in the reciprocal axes of the conventional cell.", "The remaining notes are on the crystal's structure and ground state.", "r²SCAN+U can choose the wrong magnetic order, or give one to a crystal that really has none."], "caution": "The crystal's structure or ground state is in some doubt; see the notes after the results.", "structure": {"cell": {"a": 14.77, "b": 7.932, "c": 6.71, "beta": 109.61}, "sites": [["Na", "2a", 0, 0, 0], ["Na", "4h", 0, 0.2615, 0.5], ["Ce", "4i", 0.2619, 0, 0.8235], ["Cl", "4i", 0.1117, 0, 0.4263], ["Cl", "4i", 0.3821, 0, 0.5804], ["Cl", "8j", 0.1248, 0.2328, 0.9191]], "relaxed_in": "r²SCAN+U (U = 1 eV on Ce)", "starting_structure": "a calculated one from the Alexandria database"}, "values": {"band_gap_eV": 0.4, "gap_type": "direct", "valence_top_at": "zone-boundary point k = (0.5, 0.5, −0.5)", "conduction_bottom_at": "zone-boundary point k = (0.5, 0.5, −0.5)", "least_direct_gap_eV": 0.4, "sizes_of_the_largest_moments_within_atomic_spheres_μB": {"Ce": 1.34}}, "ground_state": {"method": "r²SCAN+U", "program": "dft", "energy_above_hull_meV_per_atom": 79, "band_gap_eV": 0.0, "magnetic_order": "ferromagnetic", "kind_of_order_is_decided_in_this_method": false}, "notes_on_the_results": {"notes": ["Both edges belong to the majority spin.", "The remaining notes are on the crystal's structure and ground state.", "The magnetic order is undecided, since the lowest states are too close to rank with confidence.", "The crystal comes out as a metal with its U, which suits insulators: a U favours moments, and an order of charges or orbitals that would open a gap can be missed."]}, "run_times": {"this_property": ["HSE06 single point with band energies, 3 runs (13 atoms, 48 k-points, spin-polarised): from 33 min (bands at 14 k-points) to 96 min (bands at 7 k-points) on 32 vCPUs (Intel Xeon), summing to 2.9 h.", "PBEsol+U single point, 2 runs (13 atoms, 8 k-points, spin-polarised): 34 s to 4.3 min each on 4 vCPUs (Intel Xeon).", "PBEsol+U search for the lowest filling of the orbitals (13 atoms, 8 k-points, spin-polarised, light settings): 4.1 min on 4 vCPUs (Intel Xeon).", "Together these used 92 vCPU-hours."]}}